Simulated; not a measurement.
{"formula": "Cs2CaSnF6", "space_group": "Fm-3m", "property": "effective masses", "method": {"name": "r²SCAN without spin–orbit coupling or phonons, as the bare bands' conductivity masses, averaged over each edge's carriers at 300 K", "program": "The DFT code and BoltzTraP2 26.3.1", "known_error": "In our tests against HSE06 with spin–orbit coupling, r²SCAN's mean masses were 8% off for the electrons of 12 semiconductors and 13% off for the holes of nine, which were mostly too light."}, "notes": ["The distance to the next band is the least at one k-point, among the states within 0.1 eV of the edge.", "Spin–orbit coupling on its heavy atoms can change the masses markedly.", "Coordinates of k are in the reciprocal axes of the conventional cell.", "The remaining notes are on the crystal's structure and ground state.", "The gap of a halide in r²SCAN is typically 25 to 35% too narrow, by our tests."], "values": {"electron_mass_mₑ": 1.2, "electron_density_of_states_mass_mₑ": 3.4, "effective_density_of_conduction_states_at_300_K_per_cm3": 1.6e+20, "conduction_bottom_at": "near k = (0.43, 0, 0)", "distance_to_the_next_conduction_band_eV": 0.15, "hole_mass_mₑ": 2.2, "hole_density_of_states_mass_mₑ": 4.9, "effective_density_of_valence_states_at_300_K_per_cm3": 2.7e+20, "valence_top_at": "L", "distance_to_the_next_valence_band_eV": "over 3"}, "structure": {"cell": {"a": 9.258}, "sites": [["Cs", "8c", 0.25, 0.25, 0.25], ["Ca", "4a", 0, 0, 0], ["Sn", "4b", 0.5, 0.5, 0.5], ["F", "24e", 0.2428, 0, 0]], "relaxed_in": "r²SCAN", "starting_structure": "a calculated one from the Open Quantum Materials Database"}, "ground_state": {"method": "r²SCAN", "program": "dft", "energy_above_hull_meV_per_atom": 74, "magnetic_order": "none"}, "notes_on_the_results": {"notes": ["Holes, whose edge lies at L: 2.18 mₑ in all directions. Their density-of-states mass, with all bands and valleys, is 4.89 mₑ. At the edge's own wavevector, the next band lies 3.20 eV lower. Among the states within 0.1 eV of the edge, that vertical distance falls to about 3.03 eV."]}, "run_times": {"this_property": ["r²SCAN single point with band energies, 2 runs (10 atoms, 4×4×4 k-mesh): 8 s (bands at 20 k-points) and 13 s (bands at 115 k-points) on 4 vCPUs (Intel Xeon).", "r²SCAN single point with band energies, 3 runs (10 atoms, 4×4×4 k-mesh): from 13 s (bands at 124 k-points) to 16 s (bands at 320 k-points) on 16 vCPUs (Intel Xeon), summing to 42 s.", "BoltzTraP2, band interpolation and Boltzmann transport (10 atoms, 4 bands, 219 irreducible k-points): 4 s on 4 vCPUs (Intel Xeon).", "Together these used 13 vCPU-minutes."]}}